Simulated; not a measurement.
{"formula": "RuZn3", "space_group": "I4/mmm", "property": "Mössbauer parameters", "of": {"nucleus": "99Ru"}, "method": {"name": "r²SCAN", "program": "dft", "known_error": "In our tests its isomer shifts missed 11 measured ones by 0.06 mm/s on average, of a range of 1.9."}, "notes": ["The parameters are for atoms at rest. Velocities are for the γ ray of 89.4 keV. The coupling is eQVzz, for the excited level's tabulated quadrupole moment Q of +231 mb (Stone, IAEA, INDC(NDS)-0833, 2021).", "The hyperfine field rests on the calculated magnetic order, leaves out its orbital and dipolar parts, which can be as large, and isn't given as a value. In our tests on two oxides, with parallel spins, it was 0.9 and 2.9 times the measured one.", "The isomer shift is against Ru metal, from the density at the nucleus by a straight line that is fitted to the measured shifts of 11 sites. Four of those are complex ions, which we calculated in salts of our own choice. We haven't compared this nucleus's calculated couplings with measured ones.", "The gradients are those of the magnetic state, whose order, uneven filling of the orbitals or slight distortion can give a site a gradient or an asymmetry that the structure's symmetry forbids.", "The remaining notes are on the crystal's structure and ground state.", "A crystal with this formula and space group has been made, but this one began from another, predicted structure, and needn't have the same arrangement of atoms.", "r²SCAN can give a metal moments that are too large, or that the real one lacks, and can choose the wrong order."], "caution": "The crystal's structure or ground state is in some doubt; see the notes after the results.", "structure": {"cell": {"a": 3.66, "c": 8.089}, "sites": [["Ru", "2a", 0, 0, 0], ["Zn", "2b", 0, 0, 0.5], ["Zn", "4d", 0, 0.5, 0.25]], "relaxed_in": "r²SCAN", "starting_structure": "a calculated one from the Alexandria database"}, "values": {"sites": {"Ru": {"isomer_shift_mm_per_s": -0.58, "quadrupole_coupling_mm_per_s": -0.71, "Vzz_1e21_V_per_m2": -9.23, "asymmetry": 0, "Vzz_axis": "along c", "contact_hyperfine_field_T": null}}}, "ground_state": {"method": "r²SCAN", "program": "dft", "energy_above_hull_meV_per_atom": 61, "magnetic_order": "ferromagnetic"}, "notes_on_the_results": {"notes": ["At Ru the calculation gives a contact hyperfine field of −1.0 T, counted as positive along the crystal's net spin moment.", "By Löwdin's projections, Ru's d orbitals hold 8.04 electrons, and dxy + dx²−y² − (dxz + dyz)/2 − dz² is −0.23, with z along the axis of Vzz. These counts move charge from anions to cations, so they compare only between sites with like neighbours, and to about 0.03 electron. A positive imbalance makes Vzz more positive, but uneven p orbitals, which aren't counted, often outweigh it.", "The remaining notes are on the crystal's structure and ground state.", "The crystal lies 61 meV per atom above another structure of this formula, a measured one (COD 7007706) in space group I4/mmm too but with its atoms arranged differently.", "The ground state leaves out spin–orbit coupling, which is strong on Ru, and can change or remove the moments, and with them the order and any gap."]}, "run_times": {"this_property": ["r²SCAN single point with electric field gradients, 2 runs (4 atoms, spin-polarised): 20 s (7,776 k-points) and 60 s (21,296 k-points) on 16 vCPUs (AMD EPYC).", "r²SCAN single point (4 atoms, 3,888 k-points, spin-polarised): 43 s on 4 vCPUs (AMD EPYC).", "Together these used 24 vCPU-minutes."]}}